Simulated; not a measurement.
{"formula": "CeRu4Sn6", "space_group": "I-42m", "property": "magnetic moments under pressure", "method": {"name": "r²SCAN, from cells of slightly less and more volume with the shape and atoms relaxed, at 0 K", "program": "dft", "known_error": "In our tests of r²SCAN on three strongly magnetic metals, the net moment's fall with pressure was within 12% of the measured one in two of them, but three times too small in YFe₂, and in 29 crystals whose d ln m/d ln V was 1 or more, another meta-GGA found no magnetic order in half, and typically differed by a factor of two in the rest."}, "notes": ["The values leave out spin–orbit coupling.", "The remaining notes are on the crystal's structure and ground state.", "r²SCAN leaves the 4f electron of trivalent Ce at the Fermi level, which can make an insulator a metal. A partly filled 4f shell has several states in r²SCAN, and a calculation can end in one that is up to 0.1 eV per atom above the lowest.", "r²SCAN can give a metal moments that are too large, or that the real one lacks, and can choose the wrong order."], "values": {"log_moment_slope_with_log_volume": 2.57, "hydrostatic_bulk_modulus_GPa": 127}, "structure": {"cell": {"a": 6.892, "c": 9.803}, "sites": [["Ce", "2a", 0, 0, 0], ["Ru", "8i", 0.1747, 0.1747, 0.4223], ["Sn", "4c", 0, 0.5, 0], ["Sn", "8i", 0.1755, 0.1755, 0.7042]], "relaxed_in": "r²SCAN", "starting_structure": "a calculated one from the Materials Project"}, "ground_state": {"method": "r²SCAN", "program": "dft", "energy_above_hull_meV_per_atom": 0, "magnetic_order": "antiferromagnetic"}, "notes_on_the_results": {"notes": ["With 2% less and more volume (steps of 0.02 in ln V), and the shape and atoms relaxed, in the same magnetic order, the pressure changes by +2.66 and −2.42 GPa, which is a bulk modulus of 127 GPa. Each 1% of volume changes a by 0.35% and c by 0.30%.", "The integral of the spin density's size, which is 0.11 μB per atom, changes by −5.36% when squeezed and by +4.93% when stretched, so d ln m/d ln V is 2.57."]}, "run_times": {"this_property": ["r²SCAN relaxation in a fixed cell, 5 runs (22 atoms, 245 k-points, spin-polarised): from 3.7 min to 6.9 min (both of those: 3 steps) on 16 vCPUs (AMD EPYC), summing to 25 min."]}}